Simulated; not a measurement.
{"material": "amorphous SiO₂/largely crystalline HfO₂ with an oxide layer of 50% Ag and 50% Ba", "family": "dipole layers between amorphous silica and largely crystalline hafnia", "design": {"dopant": "Ag", "codopant": "Ba", "share": 50}, "added_cations_1e14_per_cm2": {"Ag": 3.63, "Ba": 3.63}, "method": "Learned potentials made this structure. NEP89 quenched the two films, and PET-MAD relaxed them, and then, with every mass set to 25 u, melted the middle of the stack at 5000 K, held it at 3200 K for 4.5 ps, cooled it to 1400 K in 9 ps and then to 100 K, and relaxed it. r²SCAN at 500 eV (PAW, Γ point, dipole correction) then relaxed it for up to 12 steps, towards 0.12 eV/Å. Atoms tagged 0 stayed where the potentials put them, and those tagged 2 moved as one body. The undoped stacks' and crystalline oxides' values were calculated beforehand in the DFT code, with the same PAW files. A threshold shift is the vacuum step of a blank, which is the same stack with a layer of HfO₂, less this stack's.", "check_against_measurements": "This method missed its check: for six elements, differences between mean shifts were 0.32 V off, where 0.25 was allowed and predicting no change gives 0.44. That supports a large change's direction, and not its size. The other quantities are unchecked. No measured shift was compared for Ag. No measured shift was compared for Ba.", "limits": "There is no silicon channel, gate metal or fixed charge, and the layer was put at the interface by hand. The potentials have no explicit long-range electrostatics. PET-MAD's energies favour large dipoles more than r²SCAN's do, so it probably exaggerates differences between layers. The slab's free faces can set its gap. The melt's height is fixed by an assumed volume for each oxide, which the added thickness mostly repeats.", "note": "This is one small glass. Its step scatters from glass to glass by 0.6 to 1.2 V, depending on the layer, so only the mean of many is a prediction. A state's shares are as the DFT code divides it among the atoms, and another division would give other shares.", "zero_of_the_shifts": "The blank only adds HfO₂ to HfO₂, which should shift nothing, yet its vacuum step lies 0.26 ± 0.05 V from that of the stack with no layer, for an unknown cause. So the zero of these shifts is unsure by about that much, and those from the blank were mostly more negative than the measured ones.", "threshold_shift_of_all_cells_V": {"mean": -1.157, "standard_error": 0.089, "cells": 121, "mean_from_the_stack_with_no_layer": -0.899}, "r2SCAN": {"vacuum_step_hafnia_less_silica_eV": -0.388, "slab_gap_eV": 2.806, "highest_filled_state_shares": {"O": 0.49, "Si": 0.01, "Hf": 0.02, "Ba": 0.01, "Ag": 0.47}, "lowest_empty_state_shares": {"O": 0.55, "Si": 0.09, "Hf": 0.05, "Ba": 0.06, "Ag": 0.25}, "threshold_shift_V": -1.156, "largest_force_left_eV_per_angstrom": 0.099, "dopants": {"Ag": {"effective_coordination_number": 4.43, "oxygen_bond_angstrom": 2.373, "share_of_its_oxygens_on_Si": 0.61, "share_of_its_oxygens_on_Hf": 0.5}, "Ba": {"effective_coordination_number": 5.43, "oxygen_bond_angstrom": 2.73, "share_of_its_oxygens_on_Si": 0.56, "share_of_its_oxygens_on_Hf": 0.67}}, "Si_O_Si_bridges": 42, "oxygens_on_one_Si": 11, "O_O_bonds": 0}, "structure_from_the_learned_potentials": {"cell_angstrom": [10.5, 10.5, 29.0], "elements": "O Si Si Si O O O Si O O O O O O O Si O O Si Si O O Si O O Si O O Si O Si O Si O Si O O O Si O O O O O Si Si O O O Si O O O O Si O O Si O O O O O Si O Si O Si Si Si O O O O O Hf O Hf O O Hf Hf Hf Hf Hf O O O Hf O O O O Hf O Hf O O O O O O O O O O O O O Hf O Hf Hf O Hf Hf O O O O Hf Hf O O O Hf O O Hf O Hf Hf Hf O O O Hf O O O O Hf O O Ba Ba O Ag O Ag O O O Ag Ag Ba O Ba", "tags": "11101010011010101100010010001110100001111110111101101010100001010011101011112111111121212122222122121222122212212221111121112221112222112212212111111111111111", "positions_angstrom": [[0.984, 5.905, 10.473], [5.735, 9.278, 10.17], [1.72, 0.359, 14.584], [6.634, 8.382, 7.495], [5.631, 1.699, 13.139], [3.826, 2.789, 8.81], [5.62, 0.32, 10.737], [9.465, 2.589, 8.263], [0.504, 2.255, 7.799], [7.958, 6.726, 12.448], [1.626, 8.297, 9.617], [0.215, 10.23, 7.756], [8.666, 9.212, 13.012], [9.564, 5.928, 6.076], [6.173, 8.352, 11.403], [0.152, 10.073, 6.121], [3.21, 4.545, 10.691], [7.956, 4.191, 10.939], [8.408, 1.641, 5.826], [4.251, 2.934, 7.27], [5.741, 6.997, 7.497], [5.056, 1.767, 15.766], [5.97, 5.375, 7.418], [7.142, 5.053, 6.354], [5.846, 5.73, 11.224], [5.689, 0.572, 6.088], [8.088, 7.968, 6.952], [10.138, 7.206, 8.386], [2.262, 5.651, 11.503], [2.777, 9.741, 11.548], [6.498, 4.529, 10.429], [8.391, 1.663, 7.461], [3.809, 3.119, 10.371], [6.766, 9.087, 8.937], [2.854, 0.858, 6.134], [1.548, 0.157, 5.462], [4.211, 0.313, 5.418], [1.313, 0.84, 10.038], [0.342, 7.29, 9.849], [7.682, 1.693, 11.471], [5.508, 3.091, 10.806], [3.201, 10.148, 14.705], [4.264, 8.788, 9.675], [4.683, 4.481, 6.971], [9.246, 7.816, 12.503], [6.271, 1.427, 14.709], [5.456, 6.961, 13.514], [9.761, 2.995, 12.518], [3.076, 2.492, 6.209], [8.841, 2.846, 11.264], [3.064, 7.125, 11.464], [6.43, 4.784, 8.854], [9.834, 7.888, 10.952], [9.149, 4.119, 7.866], [6.367, 6.934, 12.221], [2.651, 0.53, 7.744], [3.278, 1.92, 11.289], [9.586, 7.378, 6.852], [9.504, 0.503, 5.428], [8.792, 3.213, 5.427], [6.974, 1.133, 5.237], [2.058, 5.226, 13.013], [6.045, 9.573, 6.582], [6.113, 1.583, 11.617], [5.433, 1.809, 7.125], [8.686, 4.574, 6.372], [9.471, 2.396, 9.844], [2.142, 0.744, 11.466], [2.93, 8.458, 10.54], [1.196, 0.878, 8.378], [10.248, 7.139, 13.565], [10.424, 8.464, 5.955], [10.391, 2.395, 17.889], [6.557, 2.684, 18.102], [8.4, 2.571, 20.189], [8.207, 6.6, 18.302], [10.148, 1.297, 21.947], [2.951, 3.95, 19.673], [4.841, 8.048, 19.934], [8.745, 4.819, 19.087], [4.944, 1.552, 18.412], [10.141, 3.444, 19.589], [10.074, 9.081, 19.624], [6.631, 9.387, 19.469], [6.648, 5.076, 23.336], [1.163, 10.306, 18.99], [4.9, 9.028, 23.7], [4.871, 0.157, 19.899], [4.9, 7.66, 22.23], [3.425, 5.661, 18.882], [3.144, 3.826, 21.75], [6.648, 6.544, 21.941], [10.152, 3.826, 21.753], [10.148, 5.075, 23.339], [3.146, 1.297, 21.945], [4.728, 10.001, 16.156], [4.896, 3.779, 23.701], [1.401, 9.025, 23.702], [4.793, 8.106, 16.188], [10.147, 6.545, 21.946], [6.059, 10.468, 17.702], [1.4, 3.778, 23.713], [1.398, 0.968, 23.762], [8.398, 0.971, 23.761], [0.6, 9.776, 14.908], [8.395, 6.223, 23.76], [6.655, 3.824, 21.753], [4.899, 0.969, 23.754], [4.865, 2.98, 20.044], [4.899, 2.41, 22.229], [6.656, 9.073, 21.747], [1.608, 1.374, 17.782], [1.398, 7.66, 22.227], [1.397, 6.221, 23.76], [8.399, 7.662, 22.228], [1.518, 6.571, 18.247], [1.464, 2.475, 20.086], [2.98, 7.988, 17.988], [8.496, 10.182, 19.161], [1.679, 1.556, 15.72], [10.148, 10.322, 23.333], [3.169, 9.252, 19.551], [3.414, 0.16, 17.71], [1.477, 7.953, 20.124], [3.15, 6.546, 21.945], [6.651, 10.325, 23.332], [10.15, 9.074, 21.746], [10.14, 7.629, 18.175], [6.864, 3.876, 19.606], [8.37, 7.799, 20.122], [1.398, 2.412, 22.236], [8.4, 2.414, 22.234], [3.148, 10.321, 23.332], [8.404, 3.78, 23.711], [4.738, 5.442, 16.481], [1.069, 4.922, 19.377], [3.147, 5.074, 23.337], [6.652, 1.296, 21.942], [8.418, 6.314, 16.356], [4.9, 6.222, 23.763], [8.402, 9.028, 23.703], [4.863, 6.813, 17.848], [3.148, 9.073, 21.745], [6.745, 7.995, 18.007], [2.201, 7.503, 14.563], [3.379, 3.866, 15.301], [6.35, 5.641, 18.85], [8.426, 1.963, 16.951], [1.569, 0.956, 12.983], [9.407, 0.798, 13.333], [3.141, 2.733, 18.018], [7.693, 2.129, 14.862], [1.441, 5.87, 16.438], [4.854, 9.188, 13.321], [6.503, 6.281, 15.348], [9.734, 4.814, 14.505], [6.33, 10.284, 14.843], [8.694, 8.929, 15.569]]}, "structure_after_r2SCAN": {"cell_angstrom": [10.5, 10.5, 29.0], "elements": "O Si Si Si O O O Si O O O O O O O Si O O Si Si O O Si O O Si O O Si O Si O Si O Si O O O Si O O O O O Si Si O O O Si O O O O Si O O Si O O O O O Si O Si O Si Si Si O O O O O Hf O Hf O O Hf Hf Hf Hf Hf O O O Hf O O O O Hf O Hf O O O O O O O O O O O O O Hf O Hf Hf O Hf Hf O O O O Hf Hf O O O Hf O O Hf O Hf Hf Hf O O O Hf O O O O Hf O O Ba Ba O Ag O Ag O O O Ag Ag Ba O Ba", "tags": "11101010011010101100010010001110100001111110111101101010100001010011101011112111111121212122222122121222122212212221111121112221112222112212212111111111111111", "positions_angstrom": [[0.987, 5.976, 10.426], [5.721, 9.353, 10.137], [1.601, 0.484, 14.449], [6.634, 8.382, 7.495], [5.556, 1.878, 13.047], [3.826, 2.789, 8.81], [5.591, 0.407, 10.666], [9.465, 2.589, 8.263], [0.504, 2.255, 7.799], [7.952, 6.817, 12.363], [1.628, 8.369, 9.554], [0.215, 10.23, 7.756], [8.643, 9.313, 12.878], [9.564, 5.928, 6.076], [6.157, 8.445, 11.374], [0.152, 10.073, 6.121], [3.23, 4.636, 10.608], [7.942, 4.227, 10.944], [8.408, 1.641, 5.826], [4.251, 2.934, 7.27], [5.741, 6.997, 7.497], [4.962, 1.891, 15.627], [5.97, 5.375, 7.418], [7.142, 5.053, 6.354], [5.847, 5.817, 11.144], [5.689, 0.572, 6.088], [8.088, 7.968, 6.952], [10.138, 7.206, 8.386], [2.271, 5.728, 11.426], [2.779, 9.818, 11.484], [6.498, 4.581, 10.425], [8.391, 1.663, 7.461], [3.796, 3.188, 10.348], [6.766, 9.087, 8.937], [2.854, 0.858, 6.134], [1.548, 0.157, 5.462], [4.211, 0.313, 5.418], [1.286, 0.875, 10.007], [0.353, 7.361, 9.82], [7.654, 1.734, 11.44], [5.492, 3.161, 10.767], [3.082, 10.278, 14.505], [4.26, 8.861, 9.612], [4.683, 4.481, 6.971], [9.235, 7.91, 12.413], [6.202, 1.557, 14.592], [5.406, 7.002, 13.408], [9.757, 3.052, 12.496], [3.076, 2.492, 6.209], [8.826, 2.879, 11.26], [3.064, 7.2, 11.392], [6.43, 4.784, 8.854], [9.825, 7.992, 10.869], [9.149, 4.119, 7.866], [6.361, 7.009, 12.158], [2.651, 0.53, 7.744], [3.238, 2.005, 11.264], [9.586, 7.378, 6.852], [9.504, 0.503, 5.428], [8.792, 3.213, 5.427], [6.974, 1.133, 5.237], [2.064, 5.278, 12.921], [6.045, 9.573, 6.582], [6.086, 1.663, 11.558], [5.433, 1.809, 7.125], [8.686, 4.574, 6.372], [9.458, 2.419, 9.84], [2.118, 0.81, 11.412], [2.929, 8.536, 10.478], [1.196, 0.878, 8.378], [10.269, 7.24, 13.435], [10.424, 8.464, 5.955], [10.296, 2.658, 17.508], [6.459, 2.872, 17.75], [8.298, 2.735, 19.814], [8.085, 6.775, 17.992], [10.033, 1.484, 21.573], [2.85, 4.151, 19.316], [4.731, 8.236, 19.553], [8.623, 5.015, 18.785], [4.839, 1.767, 18.057], [10.023, 3.646, 19.22], [9.969, 9.267, 19.262], [6.507, 9.552, 19.128], [6.533, 5.263, 22.961], [1.038, 10.498, 18.697], [4.784, 9.215, 23.326], [4.761, 0.345, 19.572], [4.784, 7.847, 21.855], [3.3, 5.89, 18.607], [3.028, 4.012, 21.376], [6.533, 6.731, 21.567], [10.036, 4.012, 21.378], [10.032, 5.261, 22.964], [3.031, 1.483, 21.57], [4.594, 10.122, 15.921], [4.78, 3.966, 23.326], [1.285, 9.212, 23.327], [4.704, 8.24, 15.876], [10.032, 6.731, 21.571], [5.953, 10.624, 17.414], [1.285, 3.965, 23.338], [1.282, 1.154, 23.388], [8.283, 1.158, 23.387], [0.486, 9.925, 14.843], [8.279, 6.41, 23.385], [6.54, 4.01, 21.378], [4.784, 1.156, 23.38], [4.758, 3.167, 19.687], [4.783, 2.597, 21.854], [6.54, 9.26, 21.372], [1.489, 1.606, 17.552], [1.282, 7.846, 21.853], [1.282, 6.408, 23.385], [8.283, 7.848, 21.853], [1.393, 6.752, 17.959], [1.36, 2.64, 19.69], [2.839, 8.18, 17.615], [8.407, 10.37, 18.7], [1.59, 1.748, 15.485], [10.033, 10.508, 22.958], [3.053, 9.45, 19.187], [3.28, 0.344, 17.442], [1.352, 8.137, 19.762], [3.034, 6.732, 21.571], [6.535, 10.512, 22.957], [10.035, 9.261, 21.371], [10.024, 7.811, 17.84], [6.757, 4.049, 19.249], [8.247, 8.024, 19.762], [1.282, 2.599, 21.862], [8.285, 2.601, 21.86], [3.032, 10.508, 22.957], [8.288, 3.966, 23.337], [4.526, 5.581, 16.199], [0.965, 5.111, 19.09], [3.032, 5.26, 22.962], [6.536, 1.482, 21.568], [8.38, 6.45, 16.075], [4.784, 6.408, 23.388], [8.286, 9.215, 23.328], [4.742, 6.972, 17.532], [3.032, 9.26, 21.37], [6.642, 8.167, 17.661], [2.185, 7.607, 14.435], [3.265, 3.928, 14.987], [6.233, 5.815, 18.512], [8.274, 1.547, 16.94], [1.441, 1.034, 12.854], [9.309, 0.905, 13.38], [3.052, 2.951, 17.67], [7.64, 2.205, 14.787], [1.291, 5.958, 16.192], [4.775, 9.23, 13.177], [6.434, 6.133, 15.207], [9.805, 4.898, 14.469], [6.205, 10.411, 14.628], [8.558, 9.036, 15.408]]}, "run_times": ["melt and quench of 2 cells with the learned potential PET-MAD, 64 runs (158 atoms): 1,926 to 5,491 s each on 4 vCPUs (AMD EPYC, Intel Xeon).", "r²SCAN relaxation, 122 runs (158 atoms): 113 to 1,238 s each on 16 vCPUs (AMD EPYC, Intel Xeon).", "HSE06 single point, 3 runs (158 atoms): 436 to 869 s each on 16 vCPUs (AMD EPYC, Intel Xeon)."]}